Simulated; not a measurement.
{"formula": "Zr2PdGa8", "space_group": "P4/mmm", "property": "Bader charges", "method": {"name": "r²SCAN, with Bader's analysis of the density", "program": "our DFT code", "known_error": "In our tests on over 100 crystals, our DFT code's and VASP's mean charges of an element differed by 0.01 e in the median, and by about 0.3 e at most, in perchlorates, where our DFT code's match a calculation with all the electrons."}, "notes": ["Sites are numbered by element in the order of the structure's list, and are given only where an element's atoms differ by 0.05 e or more.", "A Bader charge is not an oxidation state: in a salt it's usually smaller, and in an alloy it also counts how the atoms share the space.", "Our own script averages the atoms' charges, and gives any maximum of the density on a bond between two like atoms of a non-metal or metalloid to those atoms.", "Electrons between the atoms, as in an electride, count as an atom's unless the density has a maximum there."], "values": {"mean_charges_e": {"Zr": 1.32, "Pd": -0.92, "Ga": -0.22}, "charges_of_unlike_sites_e": {"Ga1": -0.46, "Ga2": -0.41, "Ga3": 0.0}, "mean_basin_volumes_Å3": {"Zr": 15.0, "Pd": 18.8, "Ga": 17.5}}, "structure": {"cell": {"a": 4.203, "c": 10.69}, "sites": [["Zr", "2g", 0, 0, 0.3173], ["Pd", "1a", 0, 0, 0], ["Ga", "2e", 0, 0.5, 0.5], ["Ga", "2h", 0.5, 0.5, 0.3105], ["Ga", "4i", 0, 0.5, 0.1321]], "relaxed_in": "r²SCAN", "starting_structure": "a calculated one from the Alexandria database"}, "ground_state": {"method": "r²SCAN", "program": "our DFT code", "energy_above_hull_meV_per_atom": 47, "magnetic_order": "none"}, "run_times": {"this_property": ["Our DFT code, r²SCAN single point with Bader charges (11 atoms, 486 k-points): 30 s on 4 vCPUs (AMD EPYC)."]}}